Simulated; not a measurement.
{"formula": "Ca2Rh4PtB4", "space_group": "Fmmm", "property": "optical response and colour of a metal", "method": {"name": "r²SCAN", "program": "dft", "known_error": "In our tests on 21 metals, its reflectance near 633 nm missed the measured one by 4 percentage points in the median, but by 19 to 28 in copper, TiN and AuAl₂, and in an earlier test by 38 in VN."}, "notes": ["The spectrum is that of independent particles, without local fields or spin–orbit coupling. The free electrons' damping isn't calculated, but taken as 0.1 eV. The transitions between bands are smeared by 0.1 eV, and their lifetimes, which would smooth peaks and dips, are left out.", "A reflectance is a flat surface's at normal incidence, and the colour is that of its mirror reflection in daylight. They and ε are means over polarisations. The film is free-standing and has that mean ε, and the sunlight is AM1.5G. The sphere is far smaller than the wavelength, and a value for a range is a mean over photon energy.", "The lowest plasmon is taken as the first energy at which ε₁ rises through zero with an ε₂ under 2, or under 5 if that zero is sharp."], "structure": {"cell": {"a": 5.496, "b": 9.764, "c": 11.269}, "sites": [["Ca", "8i", 0, 0, 0.3567], ["Rh", "8e", 0.25, 0.25, 0], ["Rh", "8f", 0.25, 0.25, 0.25], ["Pt", "4a", 0, 0, 0], ["B", "16m", 0, 0.1631, 0.1313]], "relaxed_in": "r²SCAN", "starting_structure": "a calculated one, made by putting other elements into a structure from the Materials Project or the Crystallography Open Database and relaxing it with the learned potential PET-OMat"}, "values": {"unscreened_plasma_energy_of_free_electrons_eV": 2.47, "least_unscreened_plasma_energy_over_polarisations_eV": 2.08, "polarisation_of_plasmon_and_onset": "along b", "lowest_plasmon_eV": null, "interband_onset_eV": null, "reflectance_percent": {"450 nm": 42, "550 nm": 52, "633 nm": 59, "650 nm": 60}, "permittivity_at_633_nm": {"ε1": -4.0, "ε2": 20}, "interband_ε2": {"0.5 eV": 13, "0.75 eV": 21, "1 eV": 25, "1.25 eV": 25, "1.5 eV": 40, "2 eV": 19, "3 eV": 9.8, "5 eV": 7.1}, "plasmonic_quality_−ε1/ε2_at_633_nm": 0.2, "colour_CIELAB": {"L*": 77, "a*": 1, "b*": 10, "C*": 10}, "sunlight_absorbed_by_an_opaque_piece_percent": 47, "daylight_through_a_10_nm_film_percent": 28, "width_of_hyperbolic_range_eV": 0.0, "absorption_of_a_small_sphere_in_water_um2_per_um3": {"400 to 700 nm": 19, "700 to 1350 nm": 3.2}, "mean_interband_ε2_from_800_to_2500_nm": 24}, "ground_state": {"method": "r²SCAN", "program": "dft", "energy_above_hull_meV_per_atom": 0, "magnetic_order": "none"}, "notes_on_the_results": {"notes": ["The free electrons' plasma energy is 2.47 eV (2.6 along a, 2.7 along b and 2.1 along c). The plasmon is given for light polarised along b, where the crystal conducts best. That polarisation's ε₁ first rises through zero at 0.54 eV, but with an ε₂ of 15 that is too damped to count as a plasmon. That polarisation has no plasmon up to 24 eV.", "Up to 8 eV, the mean ε₂ of the transitions between bands has a local peak of 41 at 1.5 eV. For light polarised along b, the ε₂ of the transitions between bands is already over 1 at 0.3 eV, the lowest energy that is looked at, so no onset is given.", "At 633 nm, depending on the polarisation, it reflects 60% along a, 58% along b and 59% along c, a contrast of 2 points.", "The absorption of a small sphere of it in water has no strong, clear peak between 0.5 and 5 eV, but rises to 50 μm² per μm³ by 5 eV. The sphere's plasmon needs ε₁ near −3.5 and a small ε₂.", "From 6.37 eV to 7.61 eV, ε₁ is negative for one polarisation and positive for another, and that is the widest of several such stretches. But to count as hyperbolic it has to be larger in size than ε₂ in both, and no such range is 0.05 eV wide. Within that stretch it comes nearest at 6.88 eV, where ε is 0.50 + 5.7i along a, 1.9 + 7.1i along b and −0.76 + 5.9i along c."]}, "run_times": {"this_property": ["r²SCAN single point with independent-particle optics (11 atoms, 8×8×8 k-mesh, 143 bands, k·p interpolation between the k-points): 1.7 min on 4 vCPUs (AMD EPYC)."]}}